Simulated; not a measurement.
{"formula": "Ba2LuNbO6", "space_group": "Fm-3m", "property": "electronic permittivity and Born charges", "method": {"name": "HSE06 perturbation theory, with the ions held, on the structure from r²SCAN", "program": "dft", "known_error": "In our tests of HSE06 on 19 crystals without moments, the electronic permittivity was typically 2% from the measured one, and at worst 35% too low."}, "notes": ["The indices and the reflectance, at normal incidence, hold well below the gap and above the vibrations, and the polarisability is by Clausius and Mossotti's relation.", "Tensors have x along a and y in the plane of a and b, and a Born tensor is that of the atom at its site's listed position, with a row for each direction of the field.", "The structure's stability wasn't tested in HSE06.", "The remaining notes are on the crystal's structure and ground state.", "In a wide-gap oxide of Ti, V, Nb, Ta, Mo or W, the gap in r²SCAN is typically 0 to 15% below the measured edge of absorption, by our tests."], "values": {"electronic_permittivity": 4.27, "refractive_index": 2.07, "principal_refractive_indices": [2.065, 2.065, 2.065], "birefringence": 0.0, "reflectance_below_the_gap": 0.121, "electronic_polarisability_Å3_per_formula_unit": 18.3, "electronic_permittivity_tensor": [[4.27, 0, 0], [0, 4.27, 0], [0, 0, 4.27]], "born_charges_e": [{"site": "Ba", "mean": 2.76}, {"site": "Lu", "mean": 4.68}, {"site": "Nb", "mean": 6.76}, {"site": "O", "mean": -2.82, "tensor": [[-4.61, 0, 0], [0, -1.93, 0], [0, 0, -1.93]]}]}, "structure": {"cell": {"a": 8.386}, "sites": [["Ba", "8c", 0.25, 0.25, 0.25], ["Lu", "4a", 0, 0, 0], ["Nb", "4b", 0.5, 0.5, 0.5], ["O", "24e", 0.2619, 0, 0]], "relaxed_in": "r²SCAN", "starting_structure": "a calculated one from the Materials Project"}, "ground_state": {"method": "r²SCAN", "program": "dft", "energy_above_hull_meV_per_atom": 0, "magnetic_order": "none"}, "run_times": {"this_property": ["HSE06 single point (10 atoms, 16 k-points): 6 s on 16 vCPUs (AMD EPYC).", "HSE06 DFPT permittivity and Born charges with their ground state (10 atoms, 16 k-points, 32-point k-mesh for the field's response in a reduced basis, 256-point k-mesh for the sum of the electric susceptibility, 2×2×2 k-mesh for the exact exchange in that response): 6.8 min on 16 vCPUs (AMD EPYC).", "Together these used 1.8 vCPU-hours."]}}